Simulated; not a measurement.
{"formula": "Cs4Mg3F10", "space_group": "Cmce", "property": "Bader charges", "method": {"name": "r²SCAN, with Bader's analysis of the density", "program": "our DFT code", "known_error": "In our tests on over 100 crystals, our DFT code's and VASP's mean charges of an element differed by 0.01 e in the median, and by about 0.3 e at most, in perchlorates, where our DFT code's match a calculation with all the electrons."}, "notes": ["A Bader charge is not an oxidation state: in a salt it's usually smaller, and in an alloy it also counts how the atoms share the space.", "Our own script averages the atoms' charges, and gives any maximum of the density on a bond between two like atoms of a non-metal or metalloid to those atoms.", "The remaining notes are on the crystal's structure and ground state.", "The gap of a halide in r²SCAN is typically 25 to 35% too narrow, by our tests."], "structure": {"cell": {"a": 6.127, "b": 14.559, "c": 13.628}, "sites": [["Cs", "8f", 0, 0.0509, 0.3612], ["Cs", "8f", 0, 0.246, 0.1071], ["Mg", "4a", 0, 0, 0], ["Mg", "8f", 0, 0.1166, 0.8427], ["F", "8e", 0.25, 0.3902, 0.25], ["F", "8f", 0, 0.0257, 0.1428], ["F", "8f", 0, 0.2478, 0.8518], ["F", "16g", 0.2101, 0.0962, 0.96]], "relaxed_in": "r²SCAN", "starting_structure": "a measured one from the Crystallography Open Database"}, "values": {"mean_charges_e": {"Cs": 0.92, "Mg": 1.78, "F": -0.9}, "mean_basin_volumes_Å3": {"Cs": 33.6, "Mg": 4.5, "F": 15.5}}, "ground_state": {"method": "r²SCAN", "program": "our DFT code", "energy_above_hull_meV_per_atom": 0, "magnetic_order": "none"}, "run_times": {"this_property": ["Our DFT code, r²SCAN single point with Bader charges (34 atoms, 80 k-points): 17 s on 16 vCPUs (AMD EPYC)."]}}